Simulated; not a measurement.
{"material": "amorphous Mg₀.₇Hf₀.₃O₁.₃ on monolayer WS₂", "family": "amorphous insulators on monolayer channels", "design": {"channel": "WS2", "host": "Mg", "guest": "Hf", "share": 0.3, "nitrogen": 0}, "what": "one cell of amorphous Mg₀.₇Hf₀.₃O₁.₃", "formula": "Hf15Mg35O65", "method": "Quenched from the melt with the learned potential PET-MAD, which also gave the vibrations, and relaxed with its cell in r²SCAN (our DFT code). The gap with vibrations is from one snapshot, so its difference from the gap at rest is noisy. A gap is at Γ. It passes over one filled level for every 20 anions, and up to as many empty ones that are spread over fewer than ten atoms. The optical permittivity is from r²SCAN in VASP.", "check_against_measurements": {"summary": "This method failed its check, against 20 barriers for holes by photoemission on MoS₂ and WS₂ of one or more layers. A change of insulator was 1.31 eV off (root mean square), where 0.5 was allowed and predicting no change gives 1.28. The values were 1.0 eV off, and the worst, one each of TiO₂ and ZnO, 2.5 eV. Three changes of channel on silica were 0.95 eV off, against 0.57. Six conduction edges by internal photoemission were from 0.4 eV too low to 1.4 eV too high. These figures are from before hydrogen was tethered to the anions in the melt. The channel's gap, which the barrier for electrons subtracts, is unchecked, as are the density, the permittivity and the bonds.", "properties": {}}, "caveats": ["By our own rule, a cell is partly crystallised if its cations' strongest Bragg peak is over half a perfect crystal's. Glassy ones have 0.15 to 0.4 of it, and some lie between.", "The hybrid's gaps of these glasses can miss those of real films by about 2 eV either way. Silica's is 9.9 eV against a measured 8.9 (Afanas'ev and Stesmans, 2000)."], "quench_ps": 14.4, "partly_crystallised": false, "density_g_cm3": 5.465, "optical_permittivity_zz": 3.286, "gap_ev": {"r2scan": 4.08, "hse06": 5.06, "dielectric_dependent_pbe0": 6.305, "dielectric_dependent_pbe0_with_vibrations": 6.169}, "cations": {"Hf": {"anions_around": 5.933, "median_bond_angstrom": 2.081}, "Mg": {"anions_around": 4.714, "median_bond_angstrom": 2.03}}, "largest_force_left_ev_angstrom": 0.014, "structure_from_learned_potential": {"lattice_angstrom": [[11.157, 0.0, 0.0], [0.0, 11.157, 0.0], [0.0, 0.0, 11.157]], "sites_fractional": [["O", 0.2309, 0.8495, 0.0434], ["O", 0.8327, 0.7879, 0.7929], ["O", 0.4916, 0.8762, 0.5305], ["O", 0.0717, 0.7, 0.1534], ["Hf", 0.2178, 0.773, 0.2396], ["O", 0.2261, 0.5294, 0.572], ["O", 0.981, 0.8718, 0.5959], ["Mg", 0.4901, 0.9534, 0.3736], ["Mg", 0.778, 0.3668, 0.8921], ["Hf", 0.9357, 0.8326, 0.2076], ["O", 0.6908, 0.658, 0.9488], ["Hf", 0.7389, 0.5802, 0.0998], ["Mg", 0.3824, 0.9239, 0.9799], ["Mg", 0.4757, 0.2329, 0.4255], ["Hf", 0.2523, 0.1085, 0.526], ["O", 0.3152, 0.6455, 0.1503], ["Hf", 0.2116, 0.6641, 0.9873], ["Mg", 0.8081, 0.8018, 0.9664], ["Mg", 0.2926, 0.5954, 0.7253], ["Mg", 0.9886, 0.1089, 0.2746], ["O", 0.8581, 0.0006, 0.2212], ["O", 0.5721, 0.8148, 0.7655], ["O", 0.571, 0.5612, 0.7386], ["O", 0.5024, 0.813, 0.0386], ["Mg", 0.4722, 0.7236, 0.1829], ["Mg", 0.5226, 0.7041, 0.9001], ["O", 0.6417, 0.1318, 0.4551], ["O", 0.7737, 0.4767, 0.5028], ["O", 0.7149, 0.7299, 0.5544], ["O", 0.3435, 0.9697, 0.8201], ["O", 0.848, 0.4994, 0.8062], ["Hf", 0.538, 0.7194, 0.6121], ["O", 0.4178, 0.3792, 0.0859], ["Mg", 0.474, 0.9706, 0.6926], ["Mg", 0.4146, 0.1988, 0.1213], ["O", 0.3803, 0.8296, 0.3029], ["Mg", 0.1042, 0.5602, 0.4485], ["Mg", 0.157, 0.3085, 0.3433], ["O", 0.9189, 0.282, 0.9746], ["O", 0.9483, 0.8905, 0.029], ["O", 0.9602, 0.566, 0.3408], ["O", 0.7432, 0.4345, 0.2511], ["O", 0.2141, 0.9317, 0.5472], ["O", 0.8455, 0.27, 0.6099], ["Hf", 0.513, 0.3842, 0.7411], ["Mg", 0.3083, 0.3722, 0.9273], ["O", 0.0304, 0.3354, 0.2048], ["Mg", 0.0744, 0.8583, 0.4531], ["O", 0.5576, 0.2177, 0.2356], ["O", 0.2095, 0.4786, 0.3173], ["Mg", 0.7151, 0.9272, 0.7821], ["Mg", 0.8787, 0.3384, 0.444], ["Mg", 0.0026, 0.5007, 0.9017], ["Mg", 0.5999, 0.95, 0.0798], ["O", 0.9435, 0.0861, 0.8503], ["Mg", 0.2944, 0.4706, 0.1679], ["O", 0.2843, 0.297, 0.4917], ["O", 0.8094, 0.0203, 0.6391], ["O", 0.3462, 0.7437, 0.6557], ["O", 0.6138, 0.9636, 0.2535], ["Hf", 0.8535, 0.6317, 0.4626], ["Hf", 0.566, 0.3998, 0.1912], ["O", 0.1764, 0.4824, 0.027], ["Hf", 0.1758, 0.3686, 0.6272], ["O", 0.1077, 0.9192, 0.2761], ["O", 0.8967, 0.8083, 0.3881], ["O", 0.0962, 0.6502, 0.8496], ["O", 0.6641, 0.2858, 0.7919], ["O", 0.3272, 0.4212, 0.749], ["O", 0.1215, 0.1578, 0.6653], ["O", 0.4782, 0.5936, 0.4984], ["Mg", 0.2441, 0.8735, 0.7181], ["O", 0.4789, 0.0686, 0.0246], ["Mg", 0.9129, 0.4378, 0.6558], ["Mg", 0.3177, 0.1449, 0.811], ["Mg", 0.2292, 0.0647, 0.2715], ["Mg", 0.1278, 0.2471, 0.0804], ["O", 0.7961, 0.7447, 0.1463], ["O", 0.6875, 0.4051, 0.0374], ["Hf", 0.6975, 0.1779, 0.628], ["Mg", 0.1021, 0.9487, 0.9711], ["O", 0.4835, 0.4035, 0.3541], ["Hf", 0.9946, 0.0224, 0.6922], ["O", 0.0579, 0.3918, 0.7629], ["Hf", 0.7031, 0.115, 0.2798], ["O", 0.3535, 0.6417, 0.8901], ["O", 0.9683, 0.6178, 0.5925], ["O", 0.5741, 0.5844, 0.1809], ["Hf", 0.8769, 0.0695, 0.0219], ["Mg", 0.045, 0.5216, 0.1927], ["O", 0.7561, 0.1769, 0.1064], ["Mg", 0.8152, 0.8778, 0.5361], ["O", 0.6095, 0.0649, 0.7469], ["O", 0.1797, 0.7228, 0.4078], ["Mg", 0.9921, 0.7454, 0.7322], ["O", 0.3698, 0.0822, 0.3854], ["O", 0.1169, 0.1356, 0.3899], ["Mg", 0.3466, 0.4828, 0.4405], ["O", 0.0915, 0.9068, 0.7954], ["Mg", 0.6014, 0.4663, 0.4744], ["O", 0.8546, 0.2229, 0.3154], ["O", 0.5565, 0.3218, 0.58], ["O", 0.3805, 0.121, 0.6437], ["Mg", 0.3251, 0.7966, 0.487], ["Mg", 0.0402, 0.2385, 0.8441], ["Hf", 0.8564, 0.3332, 0.1481], ["O", 0.9076, 0.5066, 0.0733], ["O", 0.7306, 0.9674, 0.9614], ["O", 0.4429, 0.2657, 0.8636], ["Mg", 0.741, 0.6334, 0.7807], ["O", 0.0461, 0.0926, 0.0949], ["O", 0.1997, 0.2268, 0.9191], ["O", 0.0436, 0.3841, 0.5038], ["O", 0.2575, 0.2177, 0.1941], ["Mg", 0.574, 0.1537, 0.8947]]}, "structure_after_r2scan": {"lattice_angstrom": [[11.156, 0.087, 0.095], [0.087, 11.258, 0.043], [0.095, 0.043, 11.053]], "sites_fractional": [["O", 0.2314, 0.8509, 0.043], ["O", 0.8327, 0.7892, 0.7924], ["O", 0.4902, 0.8737, 0.5291], ["O", 0.0737, 0.7013, 0.1529], ["Hf", 0.218, 0.7775, 0.2366], ["O", 0.2269, 0.5312, 0.569], ["O", 0.9835, 0.8717, 0.6004], ["Mg", 0.487, 0.9525, 0.3719], ["Mg", 0.7799, 0.3694, 0.8895], ["Hf", 0.9331, 0.8263, 0.2114], ["O", 0.6923, 0.6588, 0.951], ["Hf", 0.7373, 0.5808, 0.104], ["Mg", 0.3831, 0.9235, 0.9766], ["Mg", 0.4667, 0.2317, 0.4484], ["Hf", 0.2464, 0.1059, 0.5251], ["O", 0.3144, 0.6466, 0.1502], ["Hf", 0.2077, 0.6657, 0.9869], ["Mg", 0.8087, 0.7974, 0.9684], ["Mg", 0.2809, 0.5972, 0.7296], ["Mg", 0.9895, 0.0992, 0.2747], ["O", 0.8566, 0.9965, 0.2213], ["O", 0.57, 0.8144, 0.7654], ["O", 0.57, 0.5633, 0.7445], ["O", 0.5014, 0.8122, 0.0397], ["Mg", 0.4705, 0.7204, 0.1832], ["Mg", 0.5225, 0.7021, 0.9012], ["O", 0.6408, 0.1401, 0.4567], ["O", 0.7772, 0.4751, 0.505], ["O", 0.715, 0.7279, 0.56], ["O", 0.3429, 0.9718, 0.816], ["O", 0.8485, 0.5023, 0.8036], ["Hf", 0.5345, 0.7171, 0.6134], ["O", 0.4182, 0.3805, 0.0846], ["Mg", 0.4745, 0.9727, 0.6875], ["Mg", 0.4154, 0.1997, 0.1193], ["O", 0.3791, 0.8309, 0.301], ["Mg", 0.1037, 0.5623, 0.4454], ["Mg", 0.1572, 0.3091, 0.3409], ["O", 0.9342, 0.3089, 0.9686], ["O", 0.9498, 0.8839, 0.0301], ["O", 0.96, 0.5727, 0.3373], ["O", 0.7422, 0.4287, 0.2544], ["O", 0.2152, 0.9306, 0.5462], ["O", 0.8479, 0.2674, 0.6113], ["Hf", 0.5148, 0.3885, 0.7463], ["Mg", 0.3053, 0.3711, 0.9268], ["O", 0.0316, 0.3391, 0.2062], ["Mg", 0.074, 0.8588, 0.4538], ["O", 0.5635, 0.217, 0.2208], ["O", 0.2116, 0.4776, 0.3163], ["Mg", 0.7099, 0.925, 0.7853], ["Mg", 0.882, 0.3339, 0.4432], ["Mg", 0.0007, 0.4895, 0.9049], ["Mg", 0.5954, 0.9467, 0.0837], ["O", 0.9369, 0.0922, 0.8542], ["Mg", 0.2952, 0.4747, 0.1647], ["O", 0.2836, 0.2939, 0.4897], ["O", 0.8089, 0.0205, 0.6408], ["O", 0.3433, 0.7403, 0.6556], ["O", 0.6157, 0.9682, 0.2559], ["Hf", 0.8518, 0.6307, 0.464], ["Hf", 0.5656, 0.397, 0.1896], ["O", 0.1759, 0.4855, 0.0276], ["Hf", 0.1792, 0.3729, 0.6234], ["O", 0.1039, 0.9218, 0.2761], ["O", 0.8957, 0.8089, 0.3933], ["O", 0.1041, 0.6462, 0.8406], ["O", 0.6658, 0.2851, 0.795], ["O", 0.3285, 0.4237, 0.7484], ["O", 0.1177, 0.1522, 0.6671], ["O", 0.483, 0.5926, 0.4951], ["Mg", 0.2437, 0.8731, 0.7199], ["O", 0.4768, 0.0661, 0.0236], ["Mg", 0.9151, 0.4386, 0.6526], ["Mg", 0.3216, 0.1463, 0.8079], ["Mg", 0.232, 0.0655, 0.2689], ["Mg", 0.1233, 0.2464, 0.0766], ["O", 0.7932, 0.7436, 0.1516], ["O", 0.6898, 0.4086, 0.0373], ["Hf", 0.699, 0.1794, 0.6307], ["Mg", 0.1033, 0.9507, 0.9747], ["O", 0.4853, 0.3946, 0.3572], ["Hf", 0.9919, 0.0214, 0.6974], ["O", 0.0601, 0.3925, 0.7583], ["Hf", 0.7024, 0.1181, 0.2802], ["O", 0.3529, 0.6444, 0.8919], ["O", 0.9686, 0.6181, 0.5905], ["O", 0.5722, 0.5816, 0.1877], ["Hf", 0.8735, 0.0565, 0.0256], ["Mg", 0.0461, 0.5228, 0.1907], ["O", 0.7667, 0.1804, 0.101], ["Mg", 0.8166, 0.8735, 0.5452], ["O", 0.6069, 0.065, 0.7481], ["O", 0.1789, 0.7239, 0.4061], ["Mg", 0.9927, 0.7421, 0.7314], ["O", 0.3684, 0.0821, 0.3829], ["O", 0.1168, 0.1362, 0.3887], ["Mg", 0.35, 0.4856, 0.4368], ["O", 0.0907, 0.9088, 0.8004], ["Mg", 0.6054, 0.4621, 0.4694], ["O", 0.8572, 0.218, 0.3146], ["O", 0.5571, 0.3259, 0.5857], ["O", 0.3829, 0.1244, 0.6344], ["Mg", 0.3242, 0.7947, 0.4852], ["Mg", 0.0412, 0.2387, 0.8383], ["Hf", 0.8609, 0.335, 0.1462], ["O", 0.9069, 0.5137, 0.078], ["O", 0.7287, 0.9617, 0.9651], ["O", 0.4428, 0.2652, 0.8647], ["Mg", 0.7416, 0.6362, 0.7788], ["O", 0.043, 0.0925, 0.0908], ["O", 0.1996, 0.2291, 0.9143], ["O", 0.0445, 0.386, 0.5016], ["O", 0.2551, 0.215, 0.1875], ["Mg", 0.5746, 0.1541, 0.8965]]}, "run_times": ["r²SCAN and HSE06 on the channel in our DFT code, 2 runs (3 to 12 atoms): 22 to 28 s each on 16 vCPUs (AMD EPYC, Intel Xeon).", "melt, quench and vibrations of the glass with PET-MAD, 6 runs (115 atoms): 2,476 to 5,601 s each on 4 vCPUs (AMD EPYC).", "r²SCAN relaxation of the glass in our DFT code, 6 runs (115 atoms): 113 to 581 s each on 16 vCPUs (AMD EPYC, Intel Xeon).", "levels of the glass in our DFT code, once with HSE06 and twice with dielectric-dependent PBE0, 6 runs (115 atoms): 352 to 670 s each on 16 vCPUs (AMD EPYC, Intel Xeon).", "melt and quench of the film with PET-MAD, 16 runs (141 atoms): 2,370 to 2,700 s each on 4 vCPUs (AMD EPYC).", "relaxation of the sheet on the film with PET-MAD and D3, 16 runs (177 atoms): 477 to 722 s each on 4 vCPUs (AMD EPYC, Intel Xeon).", "r²SCAN+rVV10 relaxation of the stack in our DFT code, 16 runs (177 atoms): 84 to 195 s each on 16 vCPUs (AMD EPYC, Intel Xeon)."]}